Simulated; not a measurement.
{"formula": "ZrTiSb", "space_group": "P4/nmm", "property": "magnetic ground state among collinear orders", "method": {"name": "r²SCAN", "program": "dft", "known_error": "On metals with no moment on V to Ni or in an f shell in our tests, it told rightly whether a magnet has a net moment or is an antiferromagnet in 4 of 7, gave moments to 7 of 18 that have no magnetic order, and made weak magnets' moments several times too large. Its competing phases and elements may have used any of our builds. Put on one zero, their energies agreed within 0.13 meV per atom in nine of ten, but about one magnetic run in fifty ended in another state."}, "notes": ["The moments are spins alone, and a site's is that within a sphere whose radius is about 0.4 of its atom's shortest bond.", "The values with spin–orbit coupling rest on a further run, with no atom moved and the spins started along c. All the others leave it out."], "caution": "Some of these results are doubtful; see the notes after them.", "structure": {"origin_choice": 2, "cell": {"a": 3.963, "c": 7.87}, "sites": [["Zr", "2c", 0.25, 0.25, 0.3653], ["Ti", "2a", 0.75, 0.25, 0], ["Sb", "2c", 0.25, 0.25, 0.7431]], "relaxed_in": "r²SCAN", "starting_structure": "a calculated one from the Alexandria database"}, "values": {"magnetic_order": "antiferromagnetic", "kind_of_order_is_decided_in_this_method": true, "net_moment_μB_per_formula_unit": 0.0, "site_moments_μB": {"Ti": [0.51, -0.51]}, "with_spin_orbit": {"sizes_of_spin_moments_μB": {"Ti": 0.5}}, "without_it_on_the_same_k_points": {"sizes_of_spin_moments_μB": {"Ti": 0.5}}, "list_of_orders": [{"order": "the ground state's order (spins opposed in half of the Ti–Ti pairs at 2.79 Å and all at 7.90 Å)", "energy_meV_per_magnetic_atom": -2.7}, {"order": "parallel spins (0.1 μB on Ti)", "energy_meV_per_magnetic_atom": 0}, {"order": "no moments", "energy_meV_per_magnetic_atom": 3.1}]}, "ground_state": {"method": "r²SCAN", "program": "dft", "energy_above_hull_meV_per_atom": 0}, "notes_on_the_results": {"notes": ["By their coarse meshes of k-points, the list's energies can be several meV off.", "Spins are opposed in half of the Ti–Ti pairs at 2.80 Å and in half at 3.96 Å. The spins form (101) layers 1.8 Å apart, two up and two down. Only some starts reach its moments, and DFT often gives such a metal moments that the real one lacks, so this one's may not be real.", "This is the lowest state found from nine collinear starts. The list's distances and energies, per Ti, are from rougher runs with fewer k-points, on the structure relaxed from parallel spins. With the two compared states relaxed and with the full k-points, this state lies 4.6 meV per Ti below parallel spins.", "In its magnetic order, a distortion strains the crystal by up to 0.8% and shifts atoms by up to 0.02 Å, which is averaged out in the structure that is given."]}}